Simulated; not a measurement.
{"formula": "Al8SiO14", "space_group": "Pmc2_1", "property": "vacancy", "of": {"defect": "Al vacancy", "site": ["Al", "2a", 0, 0.0632, 0.1306], "charge": 0}, "method": {"name": "r²SCAN supercell, relaxed in a fixed cell", "program": "dft", "known_error": "In 25 pure metals the vacancy's energy was 0.3 eV from the measured one on average and up to 1.1 eV off, and five vacancies other than O's in compounds with a gap were 0.2 to 1.1 eV too low; no alloy or metallic compound was checked, and of magnetic compounds only two oxides, whose O vacancies were 0.3 and 0.9 eV too high."}, "notes": ["It is in a supercell of 184 atoms that repeats every 9.7 Å.", "In the compound the chemical potential of Al is at most its element's, and wherever it is lower, the vacancy costs less by as much.", "Only the neutral defect was calculated, though in a crystal with a gap a charged one may cost less.", "An element's sites are numbered in the order in which the structure lists them.", "The remaining notes are on the crystal's structure and ground state.", "The gap in r²SCAN is typically 20 to 30% too narrow, by our tests."], "structure": {"cell": {"a": 2.938, "b": 7.688, "c": 22.99}, "sites": [["Al", "2a", 0, -0.003, 0], ["Al", "2a", 0, 0.0632, 0.1306], ["Al", "2a", 0, 0.1047, 0.7964], ["Al", "2a", 0, 0.4414, 0.6987], ["Al", "2a", 0, 0.4845, 0.825], ["Al", "2b", 0.5, 0.2684, 0.5858], ["Al", "2b", 0.5, 0.2302, 0.2442], ["Al", "2b", 0.5, 0.2459, 0.9108], ["Si", "2a", 0, 0.3737, 0.0292], ["O", "2a", 0, 0.1611, 0.8708], ["O", "2a", 0, 0.1587, 0.1964], ["O", "2a", 0, 0.2028, 0.5352], ["O", "2a", 0, 0.1802, 0.0597], ["O", "2a", 0, 0.3202, 0.7657], ["O", "2a", 0, 0.3447, 0.6295], ["O", "2a", 0, 0.3165, 0.2896], ["O", "2a", 0, 0.3426, 0.9605], ["O", "2b", 0.5, 0.0059, 0.2797], ["O", "2b", 0.5, 0.0523, 0.6199], ["O", "2b", 0.5, 0.0488, 0.964], ["O", "2b", 0.5, 0.4492, 0.8653], ["O", "2b", 0.5, 0.4409, 0.2008], ["O", "2b", 0.5, 0.4699, 0.0471]], "relaxed_in": "r²SCAN", "starting_structure": "a calculated one from the Materials Project"}, "values": {"formation_energy_with_its_atom_put_in_its_element_eV": 10.89, "the_same_with_no_atom_moved_eV": 12.75, "element_as": "fcc Al (space group Fm-3m)", "change_of_net_moment_muB": 1.0}, "ground_state": {"method": "r²SCAN", "program": "dft", "energy_above_hull_meV_per_atom": 104, "magnetic_order": "none"}, "notes_on_the_results": {"notes": ["Of the sites that DFT relaxed, the cheapest is Al2.", "Relaxing moves the nearest atoms: 4 O by between 0.39 Å inwards and 0.12 Å outwards. That counts only the distance from the site, and the whole move is up to 1.54 Å. The distances that shorten by 0.4 Å or more, to under 3.6 Å, are 1 O–O from 2.81 to 1.36 Å, 1 Al–O from 3.39 to 2.66 Å, 1 Al–O from 4.40 to 2.94 Å, 1 O–O from 2.81 to 2.36 Å, 1 Al–O from 4.40 to 3.35 Å, 1 Al–O from 4.61 to 3.37 Å and 3 more, which may include new bonds.", "The crystal's gap in r²SCAN is 4.04 eV, and the vacancy leaves 1.0 electrons in it, about 0.3 eV above the valence band, and 1.0 empty states in it, about 2.1 eV above the valence band. Further filled levels lie up to about 0.2 eV above the valence band.", "A learned potential (PET-OMat) gave DFT its first guesses. It also pushed the atoms around this vacancy to look for other minima, and the lowest that it reached in that way led DFT to the form that counts. Such a search can miss a still lower one. 14 further starting structures for DFT, on two of the sites, had a new bond between two of the vacancy's anions, or one anion moved into the empty site. Those gave no clearly lower form. Also relaxed: Al1 from a pushed guess, 0.54 eV higher (its largest move is O's 0.93 Å, its shortest new contact is O–O at 1.32 Å and its highest filled level lies about 0.3 eV above the valence band); Al1 from a starting structure with an anion in the empty site, 0.57 eV higher (its largest move is O's 2.08 Å, its shortest new contact is O–O at 1.35 Å and its highest filled level lies about 0.4 eV above the valence band); Al1 from its first guess, 0.78 eV higher (its largest move is O's 0.49 Å); Al2 from a starting structure with an anion in the empty site, 0.88 eV higher; Al2 from the undistorted crystal, 1.08 eV higher; Al2 from its first guess, 1.22 eV higher; Al1 from a starting structure with an anion in the empty site, 1.30 eV higher; Al4, 1.65 eV higher; Al1 from a starting structure with bonded anions, 2.38 eV higher. Further sites were relaxed only with that potential, which puts Al6, Al8, Al5 and 2 more higher, though it can misrank them."]}, "run_times": {"this_property": ["Choice of a supercell: 2 s on 16 vCPUs (Intel Xeon).", "The learned potential PET-OMat, relaxations of a supercell with a vacancy (183 atoms, 8 defect positions): 6.9 min on 16 vCPUs (AMD EPYC).", "r²SCAN relaxation in a fixed cell, 45 runs (4 k-points): from 24 s (183 atoms, 6 steps) to 11 min (183 atoms, spin-polarised, 10 steps) on 16 vCPUs, summing to 2.2 h.", "r²SCAN single point, 48 runs (183 atoms, spin-polarised): from 33 s to 6.2 min (both of those: 4 k-points) on 16 vCPUs, summing to 84 min.", "r²SCAN single point, 2 runs (46 atoms): 72 s (32 k-points) and 1.8 min (16 k-points) on 4 vCPUs (Intel Xeon).", "Together these used 60 vCPU-hours.", "Its runs, timed or not, include those on the perfect crystal, but not any shared ones behind its element's energy."]}}